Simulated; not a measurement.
{"formula": "C7H2F5NO", "space_group": "P2_1/c", "property": "relaxed structure and formation energy", "method": {"name": "r²SCAN+rVV10", "program": "dft", "known_error": "On molecular and organic crystals with hydrogen in our tests, none with a Hubbard U, it put 14 formation energies 0.1 eV per atom below their measured enthalpies, and made volumes 5% too small, on average. Its competing phases and elements may have used any of our builds. Put on one zero, their energies agreed within 0.13 meV per atom in nine of ten, but about one magnetic run in fifty ended in another state."}, "notes": ["A learned potential took the relaxation's first steps, and DFT finished it. No distortion of lower symmetry was looked for, except any that an order of spins or orbitals brings, so the crystal may be unstable against one.", "The hull is built from a list of measured and predicted phases of these elements, in the same method. Most of those were relaxed by a learned potential and then loosely by DFT, which in a few left the potential's cell as it was.", "The cohesive energy is relative to free atoms, and not to free molecules.", "An organic compound can lie far above the hull and still keep, since its bonds change only over high barriers.", "The groups are judged by their atoms' distances, and leave out bonds to metals.", "A label such as C1 counts that element's sites, in the structure's order.", "The formation energy is relative to graphite, H₂ molecules, O₂ molecules, N₂ molecules and F₂ molecules.", "Our list of phases has no other structure of this formula, so none was compared.", "In a crystal of molecules, the gap in r²SCAN+rVV10 was typically 35 to 45% narrower than by G₀W₀ in our tests."], "values": {"formation_energy_eV_per_atom": -0.762, "energy_above_hull_meV_per_atom": 276, "cohesive_energy_eV_per_atom": 5.18, "band_gap_eV": 3.93, "gap_is_direct": false, "least_direct_gap_eV": 3.94, "density_g_per_cm3": 2.0, "volume_Å3_per_atom": 10.93, "magnetic_order": "none", "covalent_groups_of_non_metals_per_formula_unit": {"C7H2F5NO": 1}, "dimensions_of_bonding": 0, "is_polar": false, "nearest_neighbours_Å": {"H–N": 1.02, "C–O": 1.24, "C–F": 1.32, "C–C": 1.38}, "neighbours": {"C1": "1 O at 1.24 Å, 1 N at 1.33 Å (O–C–N 124°) and 1 C at 1.50 Å", "C2": "3 C (1 at 1.39, 1 at 1.40 and 1 at 1.50 Å)", "C3, C4, C5, C6 and C7": "1 F at 1.32 to 1.34 Å and 2 C at 1.38 to 1.40 Å", "H1 and H2": "1 N at 1.02 Å, facing 1 O at 1.84 to 1.90 Å (N–H···O 156 to 175°)", "O": "1 C at 1.24 Å", "N": "2 H at 1.02 Å (121° apart) and 1 C at 1.33 Å", "F1, F2, F3, F4 and F5": "1 C at 1.32 to 1.34 Å"}, "lowest_mixture_of_other_formulas": [{"formula": "C", "share_of_atoms": 0.346}, {"formula": "CF4", "space_group": "C2/c", "share_of_atoms": 0.301, "formation_energy_eV_per_atom": -2.036, "structure_is_from": "the Materials Project"}, {"formula": "NH4(HF)3F", "space_group": "R3c", "share_of_atoms": 0.214, "formation_energy_eV_per_atom": -1.365, "structure_is_from": "the Materials Project"}, {"formula": "CO2", "space_group": "Pa-3", "share_of_atoms": 0.094, "formation_energy_eV_per_atom": -1.384, "structure_is_from": "the Materials Project"}, {"formula": "N2", "space_group": "P4_2/mnm", "share_of_atoms": 0.045, "formation_energy_eV_per_atom": -0.047, "structure_is_from": "the Materials Project"}], "energy_above_that_mixture_meV_per_atom": 276}, "structure": {"cell": {"a": 12.431, "b": 6.066, "c": 9.477, "beta": 101.79}, "sites": [["C", "4e", 0.116, 0.2218, 0.47], ["C", "4e", 0.2033, 0.1185, 0.9492], ["C", "4e", 0.2108, 0.5876, 0.5158], ["C", "4e", 0.2855, 0.1725, 0.8747], ["C", "4e", 0.2953, 0.7327, 0.5082], ["C", "4e", 0.3722, 0.0316, 0.8689], ["C", "4e", 0.3765, 0.673, 0.4348], ["H", "4e", 0.0121, -0.0127, 0.3712], ["H", "4e", 0.0885, 0.1263, 0.259], ["O", "4e", 0.0906, 0.2086, 0.5898], ["N", "4e", 0.0717, 0.0976, 0.358], ["F", "4e", 0.1357, 0.6535, 0.5891], ["F", "4e", 0.2861, 0.1327, 0.3094], ["F", "4e", 0.2999, 0.5714, 0.0725], ["F", "4e", 0.4512, 0.0915, 0.8011], ["F", "4e", 0.4586, 0.6903, 0.9293]], "relaxed_in": "r²SCAN+rVV10", "before_relaxation": {"source": "a measured one from the Crystallography Open Database", "space_group": "P2_1/c", "cell": {"a": 12.73, "b": 6.193, "c": 9.586, "beta": 100.07}, "sites": [["C", "4e", 0.1164, 0.2183, 0.4721], ["C", "4e", 0.2039, 0.1252, 0.9527], ["C", "4e", 0.2105, 0.5762, 0.5184], ["C", "4e", 0.285, 0.1771, 0.878], ["C", "4e", 0.2932, 0.7179, 0.5104], ["C", "4e", 0.3691, 0.0382, 0.8706], ["C", "4e", 0.3729, 0.6604, 0.4365], ["H", "4e", 0.0205, 0.014, 0.3694], ["H", "4e", 0.0887, 0.138, 0.276], ["O", "4e", 0.0919, 0.1983, 0.591], ["N", "4e", 0.0711, 0.1083, 0.3592], ["F", "4e", 0.1351, 0.6403, 0.591], ["F", "4e", 0.2857, 0.1307, 0.3127], ["F", "4e", 0.2968, 0.5896, 0.0754], ["F", "4e", 0.4467, 0.0961, 0.8005], ["F", "4e", 0.4532, 0.7033, 0.9294]]}}, "measured": ["Measured at 120 K: a = 12.730 Å, b = 6.193 Å, c = 9.586 Å and β = 100.07° (Acta Crystallographica E, 2003; COD 2202545). The relaxed volume is 6.0% smaller. In the measured cell, the relaxed fractional coordinates put every atom but H within 0.13 Å of its measured place, and every H within 0.20 Å. A measured place of H is often rough, above all where it was found with X-rays, which hardly see H and put it too near the atom that it is bonded to."], "notes_on_the_results": {"notes": ["Its volume ends 6% smaller than in the measured structure from which it began. The calculation leaves out thermal and zero-point expansion.", "The strongest bonds, judged by their lengths, form separate C₇H₂ONF₅ groups, and the shortest contact between those is H–O at 1.84 Å. Between atoms other than H it is F–F at 2.72 Å.", "No moments survive from a start with parallel spins.", "The band gap is indirect, from Γ to the zone-boundary point k = (0.5, 0, 0). At their nearest, the two edges' k-points lie 0.26 Å⁻¹ apart. The least direct gap lies at the zone-boundary point k = (0.5, 0, 0). Here k is in the reciprocal axes of the conventional cell."]}, "run_times": {"relaxation_and_ground_state": ["The learned potential PET-MAD, first guess at the structure, which DFT may not use (64 atoms): 39 s on 4 vCPUs (AMD EPYC).", "r²SCAN+rVV10 single point (64 atoms, 18 k-points, spin-polarised): 23 s on 16 vCPUs (Intel Xeon).", "r²SCAN+rVV10 relaxation, 2 runs (64 atoms): 41 s (60 k-points, 2 steps) and 79 s (18 k-points, 13 steps) on 16 vCPUs (Intel Xeon).", "r²SCAN+rVV10 single point with band energies, 2 runs (64 atoms, 18 k-points): 27 s (bands at 16 k-points) and 44 s (bands at 43 k-points) on 16 vCPUs (Intel Xeon).", "Together these used 60 vCPU-minutes."]}}